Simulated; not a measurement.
{"formula": "Li2AuNpO6", "space_group": "C2/m", "property": "effective masses", "method": {"name": "r²SCAN without spin–orbit coupling or phonons, as the bare bands' conductivity masses, averaged over each edge's carriers at 300 K", "program": "The DFT code and BoltzTraP2 26.3.1"}, "notes": ["A carrier's mass is the harmonic mean over directions.", "The distance to the next band is the least at one k-point, among the states within 0.1 eV of the edge.", "Values are capped at 50 mₑ. A heavier mass is only rough, and the interpolation's noise can make it far too light.", "In reality an actinide's 5f bands are much changed by spin–orbit coupling and by correlation, which are left out, so the figures for any edge that is made of them are only a rough guide.", "Coordinates of k are in the reciprocal axes of the conventional cell.", "The remaining notes are on the crystal's structure and ground state.", "Where empty 5f levels set the gap, that in r²SCAN can be far narrower than a hybrid functional's, and we haven't tested it against measurement.", "With spin–orbit coupling a gap in r²SCAN is usually too narrow, so it needn't be nearer the real one than the gap without."], "caution": "Some of these results are doubtful; see the notes after them.", "structure": {"cell": {"a": 10.044, "b": 5.486, "c": 4.953, "beta": 112.61}, "sites": [["Li", "4i", 0.2593, 0, 0.8696], ["Au", "2a", 0, 0, 0], ["Np", "2d", 0, 0.5, 0.5], ["O", "4i", 0.332, 0, 0.5552], ["O", "8j", 0.0979, 0.2411, 0.8418]], "relaxed_in": "r²SCAN", "starting_structure": "a calculated one from the Alexandria database"}, "values": {"electron_mass_mₑ": 4.3, "electron_masses_by_direction_mₑ": {"along c": 2.8, "along b": 2.9, "normal to the bc plane": "over 50"}, "electron_density_of_states_mass_mₑ": 7.8, "effective_density_of_conduction_states_at_300_K_per_cm3": 5.5e+20, "conduction_bottom_at": "zone-boundary point k = (1, 0, −0.5)", "distance_to_the_next_conduction_band_eV": 0.0, "hole_mass_mₑ": 1.7, "hole_masses_by_direction_mₑ": {"along b": 1.3, "at 14° from c": 1.6, "at 14° from the normal to the bc plane": 3.1}, "hole_density_of_states_mass_mₑ": 3.1, "effective_density_of_valence_states_at_300_K_per_cm3": 1.4e+20, "valence_top_at": "zone-boundary point k = (0.5, 0.5, 0)", "distance_to_the_next_valence_band_eV": 0.04}, "ground_state": {"method": "r²SCAN", "program": "dft", "energy_above_hull_meV_per_atom": 28, "magnetic_order": "none"}, "notes_on_the_results": {"notes": ["Electrons, whose edge lies at the zone-boundary point k = (1, 0, −0.5): 2.84 mₑ along c, 2.93 along b and 610 normal to the bc plane, with a harmonic mean of 4.32. Their density-of-states mass, with all bands and valleys, is 7.80 mₑ. At the edge's own wavevector, the next band lies 0.09 eV higher. Among the states within 0.1 eV of the edge, that vertical distance falls to zero.", "The gap of these bands, 0.73 eV, is well under HSE06's with spin–orbit coupling, 2.05, so their edges may be other states than the real ones, or have other shapes."], "on_the_method": {"known_error": "We have no test on bands as narrow as its electrons', whose masses depend strongly on the functional, and whose real carriers often hop as small polarons."}}, "run_times": {"this_property": ["r²SCAN single point with band energies, 5 runs (10 atoms, 180 k-points): from 7 s (bands at 302 k-points) to 18 s (bands at 320 k-points) on 16 vCPUs, summing to 51 s.", "r²SCAN single point with band energies (10 atoms, 180 k-points, bands at 1 k-point): 18 s on 4 vCPUs (Intel Xeon).", "BoltzTraP2, band interpolation and Boltzmann transport (10 atoms, 4 bands, 663 irreducible k-points): 12 s on 4 vCPUs (AMD EPYC).", "Together these used 16 vCPU-minutes."]}}